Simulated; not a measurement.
{"formula": "Sr3O(OH)4", "space_group": "P-3m1", "property": "relaxed structure and formation energy", "method": {"name": "r²SCAN+rVV10", "program": "dft", "known_error": "On layered crystals in our tests, it missed measured formation enthalpies by 0.08 eV per atom and volumes by 1.9% on average. Its competing phases and elements may have used any of our builds. Put on one zero, their energies agreed within 0.13 meV per atom in nine of ten, but about one magnetic run in fifty ended in another state."}, "notes": ["A learned potential took the relaxation's first steps, and DFT finished it. No distortion of lower symmetry was looked for, except any that an order of spins or orbitals brings, so the crystal may be unstable against one.", "The hull is built from a list of measured and predicted phases of these elements, in the same method. Most of those were relaxed by a learned potential and then loosely by DFT, which in a few left the potential's cell as it was.", "The formation energy leaves out zero-point energy, which matters with so much hydrogen.", "A label such as Sr1 counts that element's sites, in the structure's order.", "The formation energy is relative to fcc Sr (ferromagnetic in r²SCAN+rVV10, unlike the real metal; the moments lower that metal by about 8 meV per Sr atom), O₂ molecules and H₂ molecules.", "Our list of phases has no other structure of this formula, so none was compared.", "The gap in r²SCAN+rVV10 is typically 20 to 30% too narrow, by our tests."], "structure": {"cell": {"a": 3.771, "c": 13.155}, "sites": [["Sr", "1a", 0, 0, 0], ["Sr", "2d", "1/3", "2/3", 0.3889], ["O", "1b", 0, 0, 0.5], ["O", "2d", "1/3", "2/3", 0.0927], ["O", "2d", "1/3", "2/3", 0.7048], ["H", "2d", "1/3", "2/3", 0.1657], ["H", "2d", "1/3", "2/3", 0.7781]], "relaxed_in": "r²SCAN+rVV10", "before_relaxation": {"source": "a calculated one, made by putting other elements into a structure from the Materials Project or the Crystallography Open Database and relaxing it with the learned potential PET-OMat", "space_group": "P-3m1", "cell": {"a": 3.836, "c": 13.657}, "sites": [["Sr", "1a", 0, 0, 0], ["Sr", "2d", "1/3", "2/3", 0.3927], ["O", "1b", 0, 0, 0.5], ["O", "2d", "1/3", "2/3", 0.0892], ["O", "2d", "1/3", "2/3", 0.6971], ["H", "2d", "1/3", "2/3", 0.1602], ["H", "2d", "1/3", "2/3", 0.7683]]}}, "values": {"formation_energy_eV_per_atom": -2.144, "energy_above_hull_meV_per_atom": 40, "cohesive_energy_eV_per_atom": 4.6, "band_gap_eV": 3.91, "gap_is_direct": true, "least_direct_gap_eV": 3.91, "density_g_per_cm3": 3.56, "volume_Å3_per_atom": 13.5, "magnetic_order": "none", "dimensions_of_bonding": 2, "is_polar": false, "nearest_neighbours_Å": {"O–H": 0.96, "Sr–O": 2.5}, "neighbours": {"Sr1": "6 O at 2.50 Å [SrO₆ octahedron, angles 82 to 98°]", "Sr2": "6 O (3 at 2.50 and 3 at 2.62 Å) [SrO₆ octahedron, angles 85 to 98°]", "O1": "6 Sr at 2.62 Å", "O2 and O3": "1 H at 0.96 Å and 3 Sr at 2.50 Å", "H1 and H2": "1 O at 0.96 Å, facing 3 O at 2.76 Å (O–H···O 128°, beyond van der Waals contact)"}, "shortest_distances_of_other_pairs_Å": {"Sr–Sr": 3.64}, "lowest_mixture_of_other_formulas": [{"formula": "Sr(OH)2", "space_group": "Pnma", "share_of_atoms": 0.833, "formation_energy_eV_per_atom": -2.013, "structure_is_from": "the Materials Project"}, {"formula": "SrO", "space_group": "Fm-3m", "share_of_atoms": 0.167, "formation_energy_eV_per_atom": -3.043, "structure_is_from": "the Materials Project"}], "energy_above_that_mixture_meV_per_atom": 40}, "notes_on_the_results": {"notes": ["Through its 6 O, Sr1 shares edges with 6 Sr. Through its 6 O, Sr2 shares edges with 9 Sr, and corners with 3 Sr (Sr–O–Sr 180°).", "The strongest bonds, judged by their lengths, form layers, and the shortest contact between those is H–H at 2.30 Å. Between atoms other than H it is O–O at 3.44 Å.", "No moments survive from a start with parallel spins.", "The band gap is direct, at Γ."]}, "run_times": {"relaxation_and_ground_state": ["The learned potential PET-MAD, first guess at the structure, which DFT may not use (12 atoms): 14 s on 4 vCPUs (AMD EPYC).", "r²SCAN+rVV10 single point (12 atoms, 72 k-points, spin-polarised): 3 s on one H100 GPU.", "r²SCAN+rVV10 relaxation (12 atoms, 72 k-points, 8 steps): 8 s on 16 vCPUs (AMD EPYC).", "r²SCAN+rVV10 relaxation (12 atoms, 300 k-points, 2 steps): 6 s on 4 vCPUs (AMD EPYC 9R45).", "r²SCAN+rVV10 single point with band energies, 2 runs (12 atoms, 72 k-points): 7 s (bands at 3 k-points) and 11 s (bands at 60 k-points) on 4 vCPUs (Intel Xeon).", "Together these used 4.7 vCPU-minutes and 3 s of an H100."]}}